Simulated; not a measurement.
{"material": "amorphous Al₂Ca₂O₅ on 4H-SiC", "family": "amorphous insulators on GaN and silicon carbide", "design": {"channel": "4H-SiC", "host": "Ca", "guest": "Al", "share": 0.5, "nitrogen": 0}, "what": "one periodic stack of amorphous Al₂Ca₂O₅ and 4H-SiC(0001), with two interfaces", "formula": "Al24Ca24C120H24O72Si120", "method": "Quenched from the melt with the learned potential PET-MAD, and partly relaxed in r²SCAN with the channel's inner planes held. The barriers use this stack's line-up, HSE06 edges for the channel, and dielectric-dependent PBE0 edges for the vibrating glass. The channel is two mirrored halves, whose backs are capped with hydrogen and face each other across a gap.", "check_against_measurements": {"summary": "Barriers for holes were compared with 18 photoemission values from three groups, mostly of simple oxides on GaN. A change of insulator within one group's values was 0.63 eV off, against 1.03 eV for predicting no change, but among the metal oxides alone it was hardly better than predicting no change. Barriers for electrons failed the same check (1.6 eV off, no better than no change), and oxynitrides, the interface's own dipole and the other properties are unchecked.", "properties": {"barrier for holes": {"bar": "missed, with an error in a change of 0.63 eV, where 0.5 was allowed and predicting no change gives 1.03", "least_change_taken_as_resolved": "0.65 eV"}}, "failed": {"barrier for electrons": "an error in a change of 1.63 eV, against a bar of 0.50 and 1.60 for predicting no change"}}, "known_limit": "Against 12 measured cases on GaN and SiC, ten of this method's conduction edges were within about 0.8 eV, as often high as low. MgO's was about 3 eV too low, and that of an oxide of Al and Ti 1.5 eV too high. So a change in the barrier for electrons between insulators was no better than predicting none.", "caveats": ["By our own rule, a cell is partly crystallised if its cations' strongest Bragg peak is over half a perfect crystal's. Glassy ones have 0.15 to 0.4 of it, and some lie between.", "The hybrid's gaps of these glasses can miss those of real films by about 2 eV either way. Silica's is 9.9 eV against a measured 8.9 (Afanas'ev and Stesmans, 2000), and MgO's barriers on GaN are 2.3 eV for holes and 0.1 for electrons, against a measured 1.2 and 2.8 (Supardan and colleagues, 2019)."], "against_photoemission": "This very pair wasn't compared. In the check's Al₂O₃ on 4H-SiC, the insulator's conduction edge over the channel's valence edge is 0.82 eV below one group's measured value, and the barrier for holes is 0.71 eV above one group's measured value. In the check's Al₂Hf₂O₇ on 4H-SiC, the insulator's conduction edge over the channel's valence edge is 0.24 eV below one group's measured value, and the barrier for holes is 1.01 eV above one group's measured value. This design may miss by another amount.", "quench_ps": 13.8, "partly_crystallised": false, "strongest_bragg_peak_of_the_cations": 0.23, "barriers_ev": {"electrons": 1.467, "holes": 1.748}, "r2scan_gap_at_one_k_point_ev": 1.793, "largest_force_left_ev_angstrom": 0.078, "structure_from_learned_potential": {"lattice_angstrom": [[9.228, 5.328, 0.0], [-9.228, 5.328, 0.0], [0.0, 0.0, 48.688]], "sites_fractional": [["Si", 0.9983, 0.4987, 0.5608], ["Si", 0.1626, 0.8346, 0.5621], ["Si", 0.9925, 0.9994, 0.5631], ["Si", 0.1651, 0.3369, 0.5648], ["Si", 0.3269, 0.6674, 0.5639], ["Si", 0.3358, 0.1687, 0.5644], ["Si", 0.4927, 0.5004, 0.5651], ["Si", 0.6656, 0.8421, 0.5638], ["Si", 0.4952, 0.0016, 0.5628], ["Si", 0.6639, 0.3354, 0.5663], ["Si", 0.8302, 0.668, 0.5552], ["Si", 0.8371, 0.1692, 0.5621], ["C", 0.164, 0.6683, 0.5493], ["C", 0.3287, 0.0005, 0.5496], ["C", 0.1646, 0.1672, 0.5516], ["C", 0.3304, 0.503, 0.5507], ["C", 0.4957, 0.8325, 0.5506], ["C", 0.5009, 0.3375, 0.5513], ["C", 0.6629, 0.6699, 0.5515], ["C", 0.8305, 0.0009, 0.5489], ["C", 0.6669, 0.1708, 0.5512], ["C", 0.8295, 0.4994, 0.5503], ["C", 0.9974, 0.8356, 0.5492], ["C", 0.0004, 0.3351, 0.549], ["Si", 0.1674, 0.6671, 0.5108], ["Si", 0.3326, 0.0003, 0.5112], ["Si", 0.1665, 0.1673, 0.5122], ["Si", 0.3324, 0.5001, 0.5118], ["Si", 0.499, 0.833, 0.5116], ["Si", 0.4999, 0.3336, 0.5121], ["Si", 0.665, 0.6672, 0.511], ["Si", 0.8328, 0.0005, 0.5108], ["Si", 0.6664, 0.1677, 0.5119], ["Si", 0.8319, 0.4985, 0.5106], ["Si", 0.0005, 0.8347, 0.5101], ["Si", 0.0008, 0.3333, 0.5109], ["C", 0.1667, 0.5, 0.4983], ["C", 0.3333, 0.8333, 0.4983], ["C", 0.1667, 1.0, 0.4983], ["C", 0.3333, 0.3333, 0.4983], ["C", 0.5, 0.6667, 0.4983], ["C", 0.5, 0.1667, 0.4983], ["C", 0.6667, 0.5, 0.4983], ["C", 0.8333, 0.8333, 0.4983], ["C", 0.6667, 1.0, 0.4983], ["C", 0.8333, 0.3333, 0.4983], ["C", 0.0, 0.6667, 0.4983], ["C", 0.0, 0.1667, 0.4983], ["Si", 0.1667, 0.5, 0.4594], ["Si", 0.3333, 0.8333, 0.4594], ["Si", 0.1667, 1.0, 0.4594], ["Si", 0.3333, 0.3333, 0.4594], ["Si", 0.5, 0.6667, 0.4594], ["Si", 0.5, 0.1667, 0.4594], ["Si", 0.6667, 0.5, 0.4594], ["Si", 0.8333, 0.8333, 0.4594], ["Si", 0.6667, 1.0, 0.4594], ["Si", 0.8333, 0.3333, 0.4594], ["Si", 0.0, 0.6667, 0.4594], ["Si", 0.0, 0.1667, 0.4594], ["C", 0.1667, 0.6667, 0.4465], ["C", 0.3333, 0.0, 0.4465], ["C", 0.1667, 0.1667, 0.4465], ["C", 0.3333, 0.5, 0.4465], ["C", 0.5, 0.8333, 0.4465], ["C", 0.5, 0.3333, 0.4465], ["C", 0.6667, 0.6667, 0.4465], ["C", 0.8333, 0.0, 0.4465], ["C", 0.6667, 0.1667, 0.4465], ["C", 0.8333, 0.5, 0.4465], ["C", 0.0, 0.8333, 0.4465], ["C", 0.0, 0.3333, 0.4465], ["Si", 0.1667, 0.6667, 0.4077], ["Si", 0.3333, 0.0, 0.4077], ["Si", 0.1667, 0.1667, 0.4077], ["Si", 0.3333, 0.5, 0.4077], ["Si", 0.5, 0.8333, 0.4077], ["Si", 0.5, 0.3333, 0.4077], ["Si", 0.6667, 0.6667, 0.4077], ["Si", 0.8333, 0.0, 0.4077], ["Si", 0.6667, 0.1667, 0.4077], ["Si", 0.8333, 0.5, 0.4077], ["Si", 0.0, 0.8333, 0.4077], ["Si", 0.0, 0.3333, 0.4077], ["C", 1.0, 0.5, 0.3949], ["C", 0.1667, 0.8333, 0.3949], ["C", 0.0, 0.0, 0.3949], ["C", 0.1667, 0.3333, 0.3949], ["C", 0.3333, 0.6667, 0.3949], ["C", 0.3333, 0.1667, 0.3949], ["C", 0.5, 0.5, 0.3949], ["C", 0.6667, 0.8333, 0.3949], ["C", 0.5, 1.0, 0.3949], ["C", 0.6667, 0.3333, 0.3949], ["C", 0.8333, 0.6667, 0.3949], ["C", 0.8333, 0.1667, 0.3949], ["Si", 1.0, 0.5, 0.356], ["Si", 0.1667, 0.8333, 0.356], ["Si", 0.0, 0.0, 0.356], ["Si", 0.1667, 0.3333, 0.356], ["Si", 0.3333, 0.6667, 0.356], ["Si", 0.3333, 0.1667, 0.356], ["Si", 0.5, 0.5, 0.356], ["Si", 0.6667, 0.8333, 0.356], ["Si", 0.5, 1.0, 0.356], ["Si", 0.6667, 0.3333, 0.356], ["Si", 0.8333, 0.6667, 0.356], ["Si", 0.8333, 0.1667, 0.356], ["C", 0.1667, 0.6667, 0.343], ["C", 0.3333, 0.0, 0.343], ["C", 0.1667, 0.1667, 0.343], ["C", 0.3333, 0.5, 0.343], ["C", 0.5, 0.8333, 0.343], ["C", 0.5, 0.3333, 0.343], ["C", 0.6667, 0.6667, 0.343], ["C", 0.8333, 0.0, 0.343], ["C", 0.6667, 0.1667, 0.343], ["C", 0.8333, 0.5, 0.343], ["C", 0.0, 0.8333, 0.343], ["C", 0.0, 0.3333, 0.343], ["H", 0.1667, 0.6667, 0.3211], ["H", 0.3333, 0.0, 0.3211], ["H", 0.1667, 0.1667, 0.3211], ["H", 0.3333, 0.5, 0.3211], ["H", 0.5, 0.8333, 0.3211], ["H", 0.5, 0.3333, 0.3211], ["H", 0.6667, 0.6667, 0.3211], ["H", 0.8333, 0.0, 0.3211], ["H", 0.6667, 0.1667, 0.3211], ["H", 0.8333, 0.5, 0.3211], ["H", 0.0, 0.8333, 0.3211], ["H", 0.0, 0.3333, 0.3211], ["Si", 0.0025, 0.5039, 0.9997], ["Si", 0.172, 0.8366, 0.0019], ["Si", 0.0041, 0.0032, 0.0005], ["Si", 0.1698, 0.3393, 0.9995], ["Si", 0.336, 0.6688, 0.9991], ["Si", 0.3384, 0.1693, 0.9987], ["Si", 0.5002, 0.4985, 0.999], ["Si", 0.6705, 0.8348, 0.9986], ["Si", 0.5111, 0.0102, 0.9986], ["Si", 0.6707, 0.3388, 0.0017], ["Si", 0.8366, 0.669, 0.0005], ["Si", 0.8389, 0.1692, 0.0009], ["C", 0.1701, 0.6682, 0.013], ["C", 0.3408, 0.0042, 0.0124], ["C", 0.1706, 0.1711, 0.0117], ["C", 0.3362, 0.5032, 0.0126], ["C", 0.5035, 0.8376, 0.011], ["C", 0.5018, 0.3347, 0.0131], ["C", 0.668, 0.6673, 0.0121], ["C", 0.8365, 0.0011, 0.0126], ["C", 0.673, 0.1715, 0.0135], ["C", 0.8377, 0.5043, 0.0132], ["C", 0.0033, 0.8369, 0.0136], ["C", 0.0033, 0.3371, 0.0128], ["Si", 0.1673, 0.6665, 0.0518], ["Si", 0.3353, 0.0012, 0.0515], ["Si", 0.1675, 0.1677, 0.0513], ["Si", 0.3338, 0.5006, 0.0515], ["Si", 0.5003, 0.834, 0.051], ["Si", 0.4998, 0.3335, 0.0517], ["Si", 0.6665, 0.6666, 0.0513], ["Si", 0.8337, 0.9998, 0.0517], ["Si", 0.6673, 0.1671, 0.052], ["Si", 0.8343, 0.5008, 0.052], ["Si", 0.0002, 0.834, 0.0521], ["Si", 0.0007, 0.3342, 0.0517], ["C", 0.1667, 0.5, 0.0645], ["C", 0.3333, 0.8333, 0.0645], ["C", 0.1667, 1.0, 0.0645], ["C", 0.3333, 0.3333, 0.0645], ["C", 0.5, 0.6667, 0.0645], ["C", 0.5, 0.1667, 0.0645], ["C", 0.6667, 0.5, 0.0645], ["C", 0.8333, 0.8333, 0.0645], ["C", 0.6667, 1.0, 0.0645], ["C", 0.8333, 0.3333, 0.0645], ["C", 0.0, 0.6667, 0.0645], ["C", 0.0, 0.1667, 0.0645], ["Si", 0.1667, 0.5, 0.1034], ["Si", 0.3333, 0.8333, 0.1034], ["Si", 0.1667, 1.0, 0.1034], ["Si", 0.3333, 0.3333, 0.1034], ["Si", 0.5, 0.6667, 0.1034], ["Si", 0.5, 0.1667, 0.1034], ["Si", 0.6667, 0.5, 0.1034], ["Si", 0.8333, 0.8333, 0.1034], ["Si", 0.6667, 1.0, 0.1034], ["Si", 0.8333, 0.3333, 0.1034], ["Si", 0.0, 0.6667, 0.1034], ["Si", 0.0, 0.1667, 0.1034], ["C", 0.1667, 0.6667, 0.1164], ["C", 0.3333, 0.0, 0.1164], ["C", 0.1667, 0.1667, 0.1164], ["C", 0.3333, 0.5, 0.1164], ["C", 0.5, 0.8333, 0.1164], ["C", 0.5, 0.3333, 0.1164], ["C", 0.6667, 0.6667, 0.1164], ["C", 0.8333, 0.0, 0.1164], ["C", 0.6667, 0.1667, 0.1164], ["C", 0.8333, 0.5, 0.1164], ["C", 0.0, 0.8333, 0.1164], ["C", 0.0, 0.3333, 0.1164], ["Si", 0.1667, 0.6667, 0.1552], ["Si", 0.3333, 0.0, 0.1552], ["Si", 0.1667, 0.1667, 0.1552], ["Si", 0.3333, 0.5, 0.1552], ["Si", 0.5, 0.8333, 0.1552], ["Si", 0.5, 0.3333, 0.1552], ["Si", 0.6667, 0.6667, 0.1552], ["Si", 0.8333, 0.0, 0.1552], ["Si", 0.6667, 0.1667, 0.1552], ["Si", 0.8333, 0.5, 0.1552], ["Si", 0.0, 0.8333, 0.1552], ["Si", 0.0, 0.3333, 0.1552], ["C", 1.0, 0.5, 0.168], ["C", 0.1667, 0.8333, 0.168], ["C", 0.0, 0.0, 0.168], ["C", 0.1667, 0.3333, 0.168], ["C", 0.3333, 0.6667, 0.168], ["C", 0.3333, 0.1667, 0.168], ["C", 0.5, 0.5, 0.168], ["C", 0.6667, 0.8333, 0.168], ["C", 0.5, 1.0, 0.168], ["C", 0.6667, 0.3333, 0.168], ["C", 0.8333, 0.6667, 0.168], ["C", 0.8333, 0.1667, 0.168], ["Si", 1.0, 0.5, 0.2069], ["Si", 0.1667, 0.8333, 0.2069], ["Si", 0.0, 0.0, 0.2069], ["Si", 0.1667, 0.3333, 0.2069], ["Si", 0.3333, 0.6667, 0.2069], ["Si", 0.3333, 0.1667, 0.2069], ["Si", 0.5, 0.5, 0.2069], ["Si", 0.6667, 0.8333, 0.2069], ["Si", 0.5, 1.0, 0.2069], ["Si", 0.6667, 0.3333, 0.2069], ["Si", 0.8333, 0.6667, 0.2069], ["Si", 0.8333, 0.1667, 0.2069], ["C", 0.1667, 0.6667, 0.2198], ["C", 0.3333, 0.0, 0.2198], ["C", 0.1667, 0.1667, 0.2198], ["C", 0.3333, 0.5, 0.2198], ["C", 0.5, 0.8333, 0.2198], ["C", 0.5, 0.3333, 0.2198], ["C", 0.6667, 0.6667, 0.2198], ["C", 0.8333, 0.0, 0.2198], ["C", 0.6667, 0.1667, 0.2198], ["C", 0.8333, 0.5, 0.2198], ["C", 0.0, 0.8333, 0.2198], ["C", 0.0, 0.3333, 0.2198], ["H", 0.1667, 0.6667, 0.2418], ["H", 0.3333, 0.0, 0.2418], ["H", 0.1667, 0.1667, 0.2418], ["H", 0.3333, 0.5, 0.2418], ["H", 0.5, 0.8333, 0.2418], ["H", 0.5, 0.3333, 0.2418], ["H", 0.6667, 0.6667, 0.2418], ["H", 0.8333, 0.0, 0.2418], ["H", 0.6667, 0.1667, 0.2418], ["H", 0.8333, 0.5, 0.2418], ["H", 0.0, 0.8333, 0.2418], ["H", 0.0, 0.3333, 0.2418], ["O", 0.6696, 0.5685, 0.9153], ["O", 0.6558, 0.8241, 0.6942], ["O", 0.6336, 0.8308, 0.8337], ["Ca", 0.0353, 0.086, 0.6801], ["Al", 0.0351, 0.7414, 0.7933], ["Ca", 0.72, 0.528, 0.6981], ["O", 0.1308, 0.9773, 0.6498], ["O", 0.9187, 0.4966, 0.6937], ["Al", 0.5311, 0.9548, 0.7554], ["O", 0.9984, 0.5003, 0.5942], ["O", 0.1283, 0.5099, 0.7316], ["O", 0.4995, 0.0988, 0.7641], ["Al", 0.1732, 0.4234, 0.7042], ["Al", 0.9378, 0.4424, 0.7278], ["O", 0.8035, 0.8054, 0.8708], ["O", 0.3237, 0.6547, 0.9648], ["O", 0.4814, 0.9987, 0.5951], ["Ca", 0.2552, 0.9534, 0.7321], ["Ca", 0.1932, 0.1992, 0.9354], ["O", 0.0104, 0.1171, 0.9071], ["O", 0.4788, 0.8362, 0.7842], ["Ca", 0.3227, 0.7159, 0.882], ["O", 0.0288, 0.8176, 0.9201], ["O", 0.6743, 0.8365, 0.9652], ["Al", 0.7921, 0.0184, 0.6179], ["O", 0.8394, 0.942, 0.6459], ["O", 0.8568, 0.2757, 0.746], ["Al", 0.3547, 0.2896, 0.6834], ["Al", 0.8753, 0.6784, 0.753], ["Al", 0.6934, 0.7815, 0.6619], ["O", 0.488, 0.5124, 0.5978], ["O", 0.6716, 0.8649, 0.597], ["O", 0.5315, 0.3551, 0.6696], ["Ca", 0.9515, 0.2873, 0.893], ["O", 0.1648, 0.3526, 0.9655], ["O", 0.8339, 0.1663, 0.9669], ["Al", 0.1329, 0.6599, 0.6098], ["Ca", 0.955, 0.806, 0.6292], ["Al", 0.0106, 0.8354, 0.9542], ["O", 0.7002, 0.986, 0.7407], ["O", 0.0733, 0.7621, 0.757], ["O", 0.2845, 0.1028, 0.6948], ["Al", 0.714, 0.1806, 0.8504], ["Ca", 0.0417, 0.9455, 0.8832], ["Al", 0.1616, 0.5057, 0.9497], ["O", 0.7675, 0.6656, 0.6587], ["O", 0.1624, 0.7971, 0.6924], ["O", 0.3524, 0.1717, 0.5973], ["O", 0.3883, 0.8431, 0.733], ["Ca", 0.7109, 0.3099, 0.7771], ["O", 0.3172, 0.3897, 0.7078], ["O", 0.054, 0.6307, 0.6418], ["O", 0.5737, 0.2235, 0.863], ["Ca", 0.417, 0.1046, 0.808], ["Ca", 0.1668, 0.1524, 0.6189], ["O", 0.8211, 0.4988, 0.7442], ["O", 0.9337, 0.0154, 0.7226], ["Al", 0.6888, 0.8846, 0.8675], ["O", 0.8654, 0.1714, 0.595], ["O", 0.6806, 0.3414, 0.968], ["O", 0.7456, 0.0671, 0.8728], ["O", 0.2096, 0.5568, 0.6774], ["Ca", 0.8787, 0.5531, 0.9272], ["Ca", 0.831, 0.0004, 0.9358], ["O", 0.406, 0.9384, 0.8975], ["Al", 0.083, 0.6219, 0.6777], ["Ca", 0.6059, 0.4898, 0.6318], ["Ca", 0.3055, 0.4962, 0.6341], ["Al", 0.2457, 0.9542, 0.6716], ["O", 0.6779, 0.3495, 0.6003], ["O", 0.361, 0.1684, 0.9091], ["O", 0.5161, 0.6892, 0.6486], ["O", 0.6323, 0.0931, 0.8191], ["O", 0.1682, 0.3449, 0.5978], ["Ca", 0.4874, 0.8555, 0.6259], ["Ca", 0.7086, 0.6728, 0.8224], ["O", 0.0119, 0.5078, 0.9658], ["Ca", 0.5234, 0.6636, 0.9382], ["O", 0.9705, 0.9784, 0.5961], ["O", 0.2993, 0.6688, 0.5987], ["O", 0.4914, 0.4868, 0.9658], ["Al", 0.881, 0.1482, 0.7284], ["O", 0.0053, 0.993, 0.9657], ["O", 0.239, 0.2859, 0.6564], ["O", 0.164, 0.8387, 0.9685], ["O", 0.382, 0.8445, 0.8389], ["O", 0.5397, 0.0433, 0.9647], ["O", 0.1763, 0.8882, 0.8093], ["O", 0.556, 0.5089, 0.8591], ["O", 0.889, 0.345, 0.8508], ["Al", 0.5341, 0.8976, 0.8177], ["O", 0.7998, 0.5377, 0.844], ["O", 0.3897, 0.941, 0.6572], ["O", 0.1345, 0.8113, 0.5955], ["O", 0.2572, 0.0077, 0.8587], ["O", 0.6974, 0.093, 0.6358], ["Al", 0.7075, 0.2073, 0.9522], ["O", 0.8574, 0.679, 0.9669], ["Ca", 0.8575, 0.3288, 0.6262], ["Al", 0.7554, 0.8674, 0.7243], ["Al", 0.9588, 0.5307, 0.8395], ["Ca", 0.502, 0.1423, 0.6294], ["O", 0.3406, 0.1669, 0.9654], ["Al", 0.6529, 0.6384, 0.8843], ["Ca", 0.2428, 0.6697, 0.7647], ["O", 0.8597, 0.7145, 0.788], ["O", 0.5634, 0.7476, 0.8924], ["Ca", 0.337, 0.9738, 0.9373], ["O", 0.027, 0.5811, 0.8052], ["O", 0.5683, 0.3421, 0.8112], ["O", 0.1592, 0.5066, 0.9145], ["Al", 0.6165, 0.3943, 0.8454], ["Al", 0.2192, 0.8444, 0.8415], ["O", 0.7695, 0.7157, 0.7316], ["Ca", 0.5339, 0.3506, 0.9346], ["Al", 0.4079, 0.0884, 0.8815], ["O", 0.1028, 0.6785, 0.8587], ["O", 0.7701, 0.2901, 0.9208], ["Ca", 0.4181, 0.7825, 0.6903], ["O", 0.9977, 0.2635, 0.7011]]}, "structure_after_r2scan": {"lattice_angstrom": [[9.228, 5.328, 0.0], [-9.228, 5.328, 0.0], [0.0, 0.0, 48.688]], "sites_fractional": [["Si", 0.9976, 0.4961, 0.5607], ["Si", 0.1616, 0.831, 0.5623], ["Si", 0.9909, 0.9968, 0.5632], ["Si", 0.1639, 0.3331, 0.5652], ["Si", 0.3263, 0.6641, 0.5637], ["Si", 0.3365, 0.1665, 0.5646], ["Si", 0.4923, 0.4979, 0.565], ["Si", 0.6647, 0.8386, 0.5634], ["Si", 0.4943, 0.9981, 0.5631], ["Si", 0.663, 0.3319, 0.5661], ["Si", 0.8297, 0.6655, 0.5549], ["Si", 0.8358, 0.166, 0.562], ["C", 0.1634, 0.6659, 0.5492], ["C", 0.3282, 0.998, 0.5499], ["C", 0.1643, 0.1643, 0.5519], ["C", 0.3292, 0.4996, 0.5508], ["C", 0.4949, 0.8299, 0.5505], ["C", 0.5002, 0.3351, 0.5512], ["C", 0.6623, 0.6671, 0.5512], ["C", 0.8297, 0.9984, 0.5487], ["C", 0.6658, 0.1675, 0.5513], ["C", 0.8289, 0.497, 0.5501], ["C", 0.997, 0.8336, 0.5493], ["C", 0.9996, 0.3325, 0.5492], ["Si", 0.1674, 0.6667, 0.5109], ["Si", 0.3324, 0.9997, 0.5114], ["Si", 0.1664, 0.1667, 0.5124], ["Si", 0.332, 0.4993, 0.5119], ["Si", 0.4988, 0.8326, 0.5116], ["Si", 0.4997, 0.333, 0.5122], ["Si", 0.6651, 0.6667, 0.5108], ["Si", 0.8327, 0.0002, 0.5108], ["Si", 0.666, 0.1669, 0.512], ["Si", 0.8319, 0.4983, 0.5104], ["Si", 0.0005, 0.8344, 0.5102], ["Si", 0.0009, 0.3329, 0.511], ["C", 0.1667, 0.5, 0.4983], ["C", 0.3333, 0.8333, 0.4983], ["C", 0.1667, 1.0, 0.4983], ["C", 0.3333, 0.3333, 0.4983], ["C", 0.5, 0.6667, 0.4983], ["C", 0.5, 0.1667, 0.4983], ["C", 0.6667, 0.5, 0.4983], ["C", 0.8333, 0.8333, 0.4983], ["C", 0.6667, 1.0, 0.4983], ["C", 0.8333, 0.3333, 0.4983], ["C", 0.0, 0.6667, 0.4983], ["C", 0.0, 0.1667, 0.4983], ["Si", 0.1667, 0.5, 0.4594], ["Si", 0.3333, 0.8333, 0.4594], ["Si", 0.1667, 1.0, 0.4594], ["Si", 0.3333, 0.3333, 0.4594], ["Si", 0.5, 0.6667, 0.4594], ["Si", 0.5, 0.1667, 0.4594], ["Si", 0.6667, 0.5, 0.4594], ["Si", 0.8333, 0.8333, 0.4594], ["Si", 0.6667, 1.0, 0.4594], ["Si", 0.8333, 0.3333, 0.4594], ["Si", 0.0, 0.6667, 0.4594], ["Si", 0.0, 0.1667, 0.4594], ["C", 0.1667, 0.6667, 0.4465], ["C", 0.3333, 0.0, 0.4465], ["C", 0.1667, 0.1667, 0.4465], ["C", 0.3333, 0.5, 0.4465], ["C", 0.5, 0.8333, 0.4465], ["C", 0.5, 0.3333, 0.4465], ["C", 0.6667, 0.6667, 0.4465], ["C", 0.8333, 0.0, 0.4465], ["C", 0.6667, 0.1667, 0.4465], ["C", 0.8333, 0.5, 0.4465], ["C", 0.0, 0.8333, 0.4465], ["C", 0.0, 0.3333, 0.4465], ["Si", 0.1667, 0.6667, 0.4077], ["Si", 0.3333, 0.0, 0.4077], ["Si", 0.1667, 0.1667, 0.4077], ["Si", 0.3333, 0.5, 0.4077], ["Si", 0.5, 0.8333, 0.4077], ["Si", 0.5, 0.3333, 0.4077], ["Si", 0.6667, 0.6667, 0.4077], ["Si", 0.8333, 0.0, 0.4077], ["Si", 0.6667, 0.1667, 0.4077], ["Si", 0.8333, 0.5, 0.4077], ["Si", 0.0, 0.8333, 0.4077], ["Si", 0.0, 0.3333, 0.4077], ["C", 1.0, 0.5, 0.3949], ["C", 0.1667, 0.8333, 0.3949], ["C", 0.0, 0.0, 0.3949], ["C", 0.1667, 0.3333, 0.3949], ["C", 0.3333, 0.6667, 0.3949], ["C", 0.3333, 0.1667, 0.3949], ["C", 0.5, 0.5, 0.3949], ["C", 0.6667, 0.8333, 0.3949], ["C", 0.5, 1.0, 0.3949], ["C", 0.6667, 0.3333, 0.3949], ["C", 0.8333, 0.6667, 0.3949], ["C", 0.8333, 0.1667, 0.3949], ["Si", 1.0, 0.5, 0.356], ["Si", 0.1667, 0.8333, 0.356], ["Si", 0.0, 0.0, 0.356], ["Si", 0.1667, 0.3333, 0.356], ["Si", 0.3333, 0.6667, 0.356], ["Si", 0.3333, 0.1667, 0.356], ["Si", 0.5, 0.5, 0.356], ["Si", 0.6667, 0.8333, 0.356], ["Si", 0.5, 1.0, 0.356], ["Si", 0.6667, 0.3333, 0.356], ["Si", 0.8333, 0.6667, 0.356], ["Si", 0.8333, 0.1667, 0.356], ["C", 0.1667, 0.6667, 0.343], ["C", 0.3333, 0.0, 0.343], ["C", 0.1667, 0.1667, 0.343], ["C", 0.3333, 0.5, 0.343], ["C", 0.5, 0.8333, 0.343], ["C", 0.5, 0.3333, 0.343], ["C", 0.6667, 0.6667, 0.343], ["C", 0.8333, 0.0, 0.343], ["C", 0.6667, 0.1667, 0.343], ["C", 0.8333, 0.5, 0.343], ["C", 0.0, 0.8333, 0.343], ["C", 0.0, 0.3333, 0.343], ["H", 0.1667, 0.6667, 0.3211], ["H", 0.3333, 0.0, 0.3211], ["H", 0.1667, 0.1667, 0.3211], ["H", 0.3333, 0.5, 0.3211], ["H", 0.5, 0.8333, 0.3211], ["H", 0.5, 0.3333, 0.3211], ["H", 0.6667, 0.6667, 0.3211], ["H", 0.8333, 0.0, 0.3211], ["H", 0.6667, 0.1667, 0.3211], ["H", 0.8333, 0.5, 0.3211], ["H", 0.0, 0.8333, 0.3211], ["H", 0.0, 0.3333, 0.3211], ["Si", 0.002, 0.5009, 0.9997], ["Si", 0.1697, 0.8332, 0.0019], ["Si", 0.0023, 0.9996, 0.0004], ["Si", 0.1686, 0.3354, 0.9998], ["Si", 0.3344, 0.6656, 0.9991], ["Si", 0.3365, 0.1658, 0.9988], ["Si", 0.4988, 0.4953, 0.9992], ["Si", 0.6683, 0.8312, 0.9985], ["Si", 0.5096, 0.007, 0.9989], ["Si", 0.6703, 0.3364, 0.0015], ["Si", 0.8344, 0.6657, 0.0008], ["Si", 0.8382, 0.1664, 0.0012], ["C", 0.169, 0.666, 0.013], ["C", 0.3389, 0.0009, 0.0124], ["C", 0.169, 0.1676, 0.0118], ["C", 0.3352, 0.5005, 0.0128], ["C", 0.5021, 0.8348, 0.0111], ["C", 0.5013, 0.3317, 0.013], ["C", 0.6665, 0.6646, 0.0122], ["C", 0.8351, 0.9981, 0.0126], ["C", 0.6721, 0.1694, 0.0135], ["C", 0.8368, 0.5015, 0.0132], ["C", 0.0017, 0.834, 0.0137], ["C", 0.0024, 0.3345, 0.013], ["Si", 0.1671, 0.6661, 0.0517], ["Si", 0.335, 0.0004, 0.0514], ["Si", 0.1671, 0.167, 0.0513], ["Si", 0.3336, 0.5001, 0.0514], ["Si", 0.4999, 0.8334, 0.0509], ["Si", 0.4998, 0.3329, 0.0516], ["Si", 0.6662, 0.6661, 0.0513], ["Si", 0.8335, 0.9992, 0.0516], ["Si", 0.6672, 0.1668, 0.052], ["Si", 0.8341, 0.5003, 0.0519], ["Si", 0.9999, 0.8335, 0.0521], ["Si", 0.0005, 0.3337, 0.0517], ["C", 0.1667, 0.5, 0.0645], ["C", 0.3333, 0.8333, 0.0645], ["C", 0.1667, 1.0, 0.0645], ["C", 0.3333, 0.3333, 0.0645], ["C", 0.5, 0.6667, 0.0645], ["C", 0.5, 0.1667, 0.0645], ["C", 0.6667, 0.5, 0.0645], ["C", 0.8333, 0.8333, 0.0645], ["C", 0.6667, 1.0, 0.0645], ["C", 0.8333, 0.3333, 0.0645], ["C", 0.0, 0.6667, 0.0645], ["C", 0.0, 0.1667, 0.0645], ["Si", 0.1667, 0.5, 0.1034], ["Si", 0.3333, 0.8333, 0.1034], ["Si", 0.1667, 1.0, 0.1034], ["Si", 0.3333, 0.3333, 0.1034], ["Si", 0.5, 0.6667, 0.1034], ["Si", 0.5, 0.1667, 0.1034], ["Si", 0.6667, 0.5, 0.1034], ["Si", 0.8333, 0.8333, 0.1034], ["Si", 0.6667, 1.0, 0.1034], ["Si", 0.8333, 0.3333, 0.1034], ["Si", 0.0, 0.6667, 0.1034], ["Si", 0.0, 0.1667, 0.1034], ["C", 0.1667, 0.6667, 0.1164], ["C", 0.3333, 0.0, 0.1164], ["C", 0.1667, 0.1667, 0.1164], ["C", 0.3333, 0.5, 0.1164], ["C", 0.5, 0.8333, 0.1164], ["C", 0.5, 0.3333, 0.1164], ["C", 0.6667, 0.6667, 0.1164], ["C", 0.8333, 0.0, 0.1164], ["C", 0.6667, 0.1667, 0.1164], ["C", 0.8333, 0.5, 0.1164], ["C", 0.0, 0.8333, 0.1164], ["C", 0.0, 0.3333, 0.1164], ["Si", 0.1667, 0.6667, 0.1552], ["Si", 0.3333, 0.0, 0.1552], ["Si", 0.1667, 0.1667, 0.1552], ["Si", 0.3333, 0.5, 0.1552], ["Si", 0.5, 0.8333, 0.1552], ["Si", 0.5, 0.3333, 0.1552], ["Si", 0.6667, 0.6667, 0.1552], ["Si", 0.8333, 0.0, 0.1552], ["Si", 0.6667, 0.1667, 0.1552], ["Si", 0.8333, 0.5, 0.1552], ["Si", 0.0, 0.8333, 0.1552], ["Si", 0.0, 0.3333, 0.1552], ["C", 1.0, 0.5, 0.168], ["C", 0.1667, 0.8333, 0.168], ["C", 0.0, 0.0, 0.168], ["C", 0.1667, 0.3333, 0.168], ["C", 0.3333, 0.6667, 0.168], ["C", 0.3333, 0.1667, 0.168], ["C", 0.5, 0.5, 0.168], ["C", 0.6667, 0.8333, 0.168], ["C", 0.5, 1.0, 0.168], ["C", 0.6667, 0.3333, 0.168], ["C", 0.8333, 0.6667, 0.168], ["C", 0.8333, 0.1667, 0.168], ["Si", 1.0, 0.5, 0.2069], ["Si", 0.1667, 0.8333, 0.2069], ["Si", 0.0, 0.0, 0.2069], ["Si", 0.1667, 0.3333, 0.2069], ["Si", 0.3333, 0.6667, 0.2069], ["Si", 0.3333, 0.1667, 0.2069], ["Si", 0.5, 0.5, 0.2069], ["Si", 0.6667, 0.8333, 0.2069], ["Si", 0.5, 1.0, 0.2069], ["Si", 0.6667, 0.3333, 0.2069], ["Si", 0.8333, 0.6667, 0.2069], ["Si", 0.8333, 0.1667, 0.2069], ["C", 0.1667, 0.6667, 0.2198], ["C", 0.3333, 0.0, 0.2198], ["C", 0.1667, 0.1667, 0.2198], ["C", 0.3333, 0.5, 0.2198], ["C", 0.5, 0.8333, 0.2198], ["C", 0.5, 0.3333, 0.2198], ["C", 0.6667, 0.6667, 0.2198], ["C", 0.8333, 0.0, 0.2198], ["C", 0.6667, 0.1667, 0.2198], ["C", 0.8333, 0.5, 0.2198], ["C", 0.0, 0.8333, 0.2198], ["C", 0.0, 0.3333, 0.2198], ["H", 0.1667, 0.6667, 0.2418], ["H", 0.3333, 0.0, 0.2418], ["H", 0.1667, 0.1667, 0.2418], ["H", 0.3333, 0.5, 0.2418], ["H", 0.5, 0.8333, 0.2418], ["H", 0.5, 0.3333, 0.2418], ["H", 0.6667, 0.6667, 0.2418], ["H", 0.8333, 0.0, 0.2418], ["H", 0.6667, 0.1667, 0.2418], ["H", 0.8333, 0.5, 0.2418], ["H", 0.0, 0.8333, 0.2418], ["H", 0.0, 0.3333, 0.2418], ["O", 0.6587, 0.5463, 0.9156], ["O", 0.6551, 0.8006, 0.6945], ["O", 0.6287, 0.8042, 0.8333], ["Ca", 0.035, 0.0651, 0.6807], ["Al", 0.031, 0.711, 0.7934], ["Ca", 0.7186, 0.5073, 0.6972], ["O", 0.1276, 0.9597, 0.6495], ["O", 0.9169, 0.4752, 0.6935], ["Al", 0.5267, 0.9272, 0.7554], ["O", 0.9965, 0.4971, 0.5941], ["O", 0.1222, 0.4831, 0.7319], ["O", 0.4943, 0.0707, 0.7639], ["Al", 0.1699, 0.3999, 0.7045], ["Al", 0.9324, 0.4154, 0.7275], ["O", 0.7951, 0.7779, 0.8707], ["O", 0.3211, 0.6496, 0.965], ["O", 0.4802, 0.9916, 0.5955], ["Ca", 0.2531, 0.9283, 0.732], ["Ca", 0.1867, 0.1894, 0.9356], ["O", 0.0048, 0.1021, 0.9073], ["O", 0.4703, 0.8099, 0.7845], ["Ca", 0.3153, 0.6923, 0.8832], ["O", 0.0161, 0.801, 0.9202], ["O", 0.6694, 0.8294, 0.9651], ["Al", 0.7962, 0.0089, 0.6174], ["O", 0.8346, 0.9246, 0.6457], ["O", 0.8499, 0.2482, 0.7455], ["Al", 0.3526, 0.2696, 0.6837], ["Al", 0.872, 0.6506, 0.753], ["Al", 0.6894, 0.7634, 0.6616], ["O", 0.489, 0.5104, 0.5977], ["O", 0.6711, 0.8573, 0.5966], ["O", 0.5284, 0.3319, 0.6696], ["Ca", 0.9492, 0.2733, 0.893], ["O", 0.1627, 0.345, 0.9659], ["O", 0.8331, 0.1619, 0.9673], ["Al", 0.1334, 0.6542, 0.6097], ["Ca", 0.9492, 0.7929, 0.6285], ["Al", 0.0045, 0.8273, 0.9542], ["O", 0.6969, 0.9586, 0.7412], ["O", 0.0701, 0.7335, 0.7571], ["O", 0.2795, 0.0813, 0.6947], ["Al", 0.7062, 0.152, 0.8508], ["Ca", 0.0339, 0.9289, 0.8835], ["Al", 0.1612, 0.4973, 0.9501], ["O", 0.7598, 0.6448, 0.6573], ["O", 0.1585, 0.7771, 0.6924], ["O", 0.3555, 0.1697, 0.5976], ["O", 0.3855, 0.8167, 0.7326], ["Ca", 0.7038, 0.2813, 0.7768], ["O", 0.3142, 0.3672, 0.7083], ["O", 0.0589, 0.6165, 0.6421], ["O", 0.5662, 0.1957, 0.8631], ["Ca", 0.4115, 0.0742, 0.8078], ["Ca", 0.1672, 0.1413, 0.6191], ["O", 0.8162, 0.4714, 0.7439], ["O", 0.9309, 0.9913, 0.7227], ["Al", 0.6805, 0.8575, 0.8673], ["O", 0.8635, 0.1651, 0.5948], ["O", 0.6826, 0.3382, 0.9675], ["O", 0.7381, 0.0396, 0.8733], ["O", 0.2068, 0.5351, 0.678], ["Ca", 0.8644, 0.5378, 0.9293], ["Ca", 0.8253, 0.9956, 0.9362], ["O", 0.4004, 0.9168, 0.8988], ["Al", 0.0818, 0.602, 0.6779], ["Ca", 0.593, 0.4675, 0.6314], ["Ca", 0.2988, 0.4845, 0.6344], ["Al", 0.2411, 0.9332, 0.6713], ["O", 0.6783, 0.3442, 0.6], ["O", 0.3542, 0.1475, 0.9092], ["O", 0.5102, 0.677, 0.6491], ["O", 0.6268, 0.065, 0.8194], ["O", 0.1656, 0.336, 0.5983], ["Ca", 0.4902, 0.8457, 0.6252], ["Ca", 0.7104, 0.651, 0.8231], ["O", 0.0119, 0.5022, 0.9657], ["Ca", 0.5193, 0.6527, 0.9382], ["O", 0.9664, 0.9743, 0.5964], ["O", 0.2987, 0.6631, 0.5983], ["O", 0.4891, 0.4805, 0.9661], ["Al", 0.8762, 0.1219, 0.7282], ["O", 0.0016, 0.9867, 0.9656], ["O", 0.2408, 0.2726, 0.6565], ["O", 0.1585, 0.833, 0.9684], ["O", 0.3778, 0.8208, 0.8398], ["O", 0.5385, 0.0395, 0.9649], ["O", 0.1699, 0.8581, 0.8099], ["O", 0.5504, 0.4812, 0.8588], ["O", 0.8811, 0.3157, 0.8507], ["Al", 0.5271, 0.8701, 0.8179], ["O", 0.7937, 0.5088, 0.8434], ["O", 0.3862, 0.9223, 0.6569], ["O", 0.1306, 0.8041, 0.5956], ["O", 0.2478, 0.9786, 0.8597], ["O", 0.7012, 0.0837, 0.6359], ["Al", 0.7058, 0.2, 0.9525], ["O", 0.8519, 0.6732, 0.9672], ["Ca", 0.8567, 0.3212, 0.6255], ["Al", 0.754, 0.842, 0.7246], ["Al", 0.9523, 0.5009, 0.8393], ["Ca", 0.5019, 0.1292, 0.6305], ["O", 0.337, 0.1609, 0.9655], ["Al", 0.642, 0.6113, 0.8841], ["Ca", 0.2399, 0.6434, 0.7643], ["O", 0.856, 0.6855, 0.788], ["O", 0.5526, 0.7201, 0.8915], ["Ca", 0.3346, 0.9612, 0.9381], ["O", 0.0205, 0.5496, 0.805], ["O", 0.5611, 0.31, 0.811], ["O", 0.1661, 0.4901, 0.9149], ["Al", 0.6101, 0.3664, 0.8449], ["Al", 0.2124, 0.8166, 0.8422], ["O", 0.7691, 0.6903, 0.7313], ["Ca", 0.5209, 0.3332, 0.9358], ["Al", 0.4004, 0.0639, 0.8821], ["O", 0.0969, 0.6478, 0.8585], ["O", 0.7693, 0.2743, 0.9207], ["Ca", 0.4188, 0.7608, 0.6897], ["O", 0.9946, 0.2395, 0.7013]]}, "definitions": "The barrier for holes is the channel's valence edge less the insulator's, and that for electrons is the insulator's conduction edge less the channel's. By our own rule, the glass's valence edge passes over one filled level for every 20 anions, which in oxides usually puts it 0.2 to 0.7 eV under the highest, and with nitrogen can put it further. Its conduction edge passes over up to as many empty levels that are spread over fewer than ten atoms.", "run_times": ["r²SCAN and HSE06 on the channel's crystal (8 atoms): 8 s on 16 vCPUs (Intel Xeon).", "melt, quench and vibrations of the glass with PET-MAD, 6 runs (117 atoms): 2,950 to 3,845 s each on 4 vCPUs (AMD EPYC).", "r²SCAN relaxation of the glass in the DFT code, 6 runs (117 atoms): 93 to 807 s each on 16 vCPUs (AMD EPYC, Intel Xeon).", "levels of the glass in the DFT code, once with HSE06 and twice with dielectric-dependent PBE0, 6 runs (117 atoms): 237 to 385 s each on 16 vCPUs (AMD EPYC, Intel Xeon).", "melt and quench of the insulator on the channel with PET-MAD, 10 runs (288 atoms): 717 to 1,830 s each on 16 vCPUs (AMD EPYC, Intel Xeon).", "r²SCAN relaxation of the stack in the DFT code, 10 runs (384 atoms): 203 to 526 s each on 16 vCPUs (AMD EPYC, Intel Xeon)."]}